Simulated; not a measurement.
{"formula": "BaAg(SeO3)2", "space_group": "C2/c", "property": "magnetic ground state among collinear orders", "method": {"name": "r²SCAN", "program": "dft", "known_error": "On insulators without a U in our tests, it told rightly whether a magnet has a net moment or is an antiferromagnet in 124 of 135, missed measured ordered moments by 0.4 μB on average, and gave an order to 9 of 22 that really have none. Its competing phases and elements may have used any of our builds. Put on one zero, their energies agreed within 0.13 meV per atom in nine of ten, but about one magnetic run in fifty ended in another state."}, "notes": ["The moments are spins alone, and a site's is that within a sphere whose radius is about 0.4 of its atom's shortest bond.", "A label such as O1 counts that element's sites, in the structure's order."], "caution": "Some of these results are doubtful; see the notes after them.", "structure": {"cell": {"a": 9.138, "b": 10.945, "c": 6.589, "beta": 107.51}, "sites": [["Ag", "4e", 0, 0.0914, 0.25], ["Ba", "4e", 0, 0.6719, 0.25], ["Se", "8f", 0.1999, 0.3675, 0.3335], ["O", "8f", 0.102, 0.1043, 0.5852], ["O", "8f", 0.141, 0.4682, 0.1362], ["O", "8f", 0.1897, 0.2335, 0.1951]], "relaxed_in": "r²SCAN", "starting_structure": "a calculated one from the Alexandria database"}, "values": {"magnetic_order": "antiferromagnetic", "kind_of_order_is_decided_in_this_method": true, "net_moment_μB_per_formula_unit": 0.0, "site_moments_μB": {"Ag": [0.38, -0.38], "O1": [0.09, -0.09], "O3": [0.05, -0.05]}, "list_of_orders": [{"order": "the ground state's order (spins opposed in all of the Ag–Ag pairs at 3.84 Å, all at 5.91 Å and none at 7.13 Å)", "energy_meV_per_magnetic_atom": -27}, {"order": "spins opposed in half of the Ag–Ag pairs at 3.84 Å, all at 5.91 Å and half at 7.13 Å", "energy_meV_per_magnetic_atom": -24}, {"order": "spins opposed in none of the Ag–Ag pairs at 3.84 Å, all at 5.91 Å and all at 7.13 Å", "energy_meV_per_magnetic_atom": -20}, {"order": "spins opposed in all of the Ag–Ag pairs at 3.84 Å, half at 5.91 Å and half at 7.13 Å", "energy_meV_per_magnetic_atom": -17.3}, {"order": "parallel spins", "energy_meV_per_magnetic_atom": 0}]}, "ground_state": {"method": "r²SCAN", "program": "dft", "energy_above_hull_meV_per_atom": 105}, "notes_on_the_results": {"notes": ["By their coarse meshes of k-points, the list's energies can be several meV off.", "Spins are opposed in all of the Ag–Ag pairs at 3.85 Å. The spins form alternating (001) layers, 3.1 Å apart.", "This is the lowest state found from 11 collinear starts. The list's distances and energies, per Ag, are from rougher runs with fewer k-points, on the structure relaxed from parallel spins. With the two compared states relaxed and with the full k-points, this state lies 28 meV per Ag below parallel spins. The list leaves out further states, from −15.1 up. In the list, the state at 0 is a metal.", "Without a U, the gap in r²SCAN of a compound with moments on an open d shell can be several times too narrow."]}}